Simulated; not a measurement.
{"formula": "Sc6Co5Pt", "space_group": "Cmmm", "property": "orbital make-up of the electronic states", "method": {"name": "r²SCAN, with Löwdin's projections of the states", "program": "our DFT code", "known_error": "In our tests on 61 crystals, our DFT code and VASP agreed within 0.05 eV on a centre and 1 point on a share nine times in ten, but another choice of orbitals often changes a share by 10 to 60% of itself, and typically moves a centre by 0.1 eV, or by 0.3 for an early metal's d and 0.7 for a metal's p."}, "notes": ["Our DFT code projects the states on free atoms' orbitals, made orthogonal by Löwdin's method, and our own script averages over energy, so counts and shares are approximate.", "A shell's centre is the mean energy of the middle 80% of its filled states, over all its element's atoms, and its marks are the means around their 10% and 90% points. Its count includes its share of the bonds, so a formally empty shell has one too.", "Energies are from the Fermi level, and states are counted down to −12 eV, or −17 for Sc 3d. A shell may have gaps between its marks, so its centre is a mean and needn't be a level. Weight in a distant band can pull a mark far out, and the centre too.", "Densities of states are of both spins, and are converged to about 5%, except beside narrow peaks and in dips. Those at the Fermi level are averaged over about 0.1 eV, so beside a steep edge they take in its tail.", "The rest of the states lies in shells that aren't named, such as most elements' outer s, or in no orbital, as between the atoms. Most metals' empty p shells aren't projected on, so their neighbours' counts and shares take in part of that weight.", "The d shell of Sc is wide enough to take in part of the neighbours' states, so its weight in the filled states and at the Fermi level can be too high.", "These states are calculated without spin–orbit coupling, which would split Pt 5d.", "The remaining notes are on the crystal's structure and ground state.", "r²SCAN can give a metal moments that are too large, or that the real one lacks, and can choose the wrong order."], "values": {"filled_shells": {"Sc 3d": {"electrons_per_atom": 2.0, "centre_eV": -1.82, "lower_mark_eV": -3.9, "upper_mark_eV": -0.5}, "Co 3d": {"electrons_per_atom": 7.9, "centre_eV": -1.69, "lower_mark_eV": -2.8, "upper_mark_eV": -0.8}, "Pt 5d": {"electrons_per_atom": 9.0, "centre_eV": -3.94, "lower_mark_eV": -4.5, "upper_mark_eV": -2.5}}, "states_at_the_fermi_level_per_eV_per_atom": 0.35, "mean_states_per_eV_per_atom_in_ranges_from_the_fermi_level": {"−1.5 to 0 eV": 1.36, "−0.3 to 0 eV": 0.39, "0 to 0.3 eV": 0.33, "0 to 1.5 eV": 0.44}, "shares_at_the_fermi_level_percent": {"Sc 3d": 44, "Co 3d": 16, "Pt 5d": 2, "the rest": 39}, "states_at_the_fermi_level_per_eV_per_atom_of_its_element": {"Sc 3d": 0.31, "Co 3d": 0.13, "Pt 5d": 0.074}}, "structure": {"cell": {"a": 4.487, "b": 13.446, "c": 6.342}, "sites": [["Sc", "4k", 0, 0, 0.2425], ["Sc", "8n", 0, 0.3301, 0.2468], ["Co", "2b", 0.5, 0, 0], ["Co", "4i", 0, 0.1655, 0], ["Co", "4j", 0, 0.1667, 0.5], ["Pt", "2c", 0.5, 0, 0.5]], "relaxed_in": "r²SCAN", "starting_structure": "a calculated one from the Alexandria database"}, "ground_state": {"method": "r²SCAN", "program": "our DFT code", "energy_above_hull_meV_per_atom": 0, "magnetic_order": "ferromagnetic"}, "notes_on_the_results": {"notes": ["Within 1.5 eV of the Fermi level the density of states, per eV and atom and averaged over about 0.1 eV, is highest (2.16) at −0.80 eV. It stays above half of that from −2.73 to −0.53 eV, which reaches beyond those 1.5 eV. Within 1.5 eV of the Fermi level it is lowest (0.30) at +0.55 eV."]}, "run_times": {"this_property": ["Our DFT code, r²SCAN single point with density of states (12 atoms, 384 k-points, 2,816-point k-mesh for the density of states, spin-polarised): 2.2 min on 16 vCPUs (AMD EPYC)."]}}